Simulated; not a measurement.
{"formula": "C28H18Eu2N4O16S2", "space_group": "P-1", "property": "band gap", "method": {"name": "HSE06, without phonons or spin–orbit coupling", "program": "dft", "known_error": "We have no test on trivalent europium, whose empty 4f level may set the gap, and in our tests on three chalcogenides of divalent europium, whose gaps start from 4f levels, HSE06 was 1 to 1.5 eV narrower than the measured gap."}, "notes": ["The least direct gap is taken within one spin.", "HSE06 with spin–orbit coupling isn't set up here for magnets.", "Spin–orbit coupling, which is left out, splits a partly filled f shell, and may change this gap markedly.", "Coordinates of k are in the reciprocal axes of the conventional cell.", "The remaining notes are on the crystal's structure and ground state.", "r²SCAN can make the volume of a compound of divalent Eu 5% too small. It also binds trivalent Eu too weakly, by about 0.6 eV for each Eu atom beyond its usual error, in our test against measurement."], "caution": "The crystal's structure or ground state is in some doubt; see the notes after the results.", "structure": {"cell": {"a": 7.493, "b": 9.514, "c": 10.107, "alpha": 100.18, "beta": 98.62, "gamma": 93.82}, "sites": [["N", "2i", 0.076, 0.2547, 0.327], ["N", "2i", 0.2015, 0.6807, 0.727], ["H", "2i", 0.0305, 0.7965, 0.014], ["H", "2i", 0.1514, 0.9006, 0.7407], ["H", "2i", 0.2603, 0.3802, 0.6923], ["H", "2i", 0.3406, 0.6949, 0.7484], ["H", "2i", 0.312, 0.6882, 0.0824], ["H", "2i", 0.3668, 0.476, 0.4155], ["H", "2i", 0.373, 0.0822, 0.6971], ["H", "2i", 0.469, 0.4753, 0.1196], ["H", "2i", 0.4901, 0.0938, 0.8417], ["Eu", "2i", 0.3118, 0.0861, 0.381], ["C", "2i", 0.0231, 0.6911, 0.368], ["C", "2i", 0.0266, 0.159, 0.6336], ["C", "2i", 0.0435, 0.3092, 0.0059], ["C", "2i", 0.0489, 0.5695, 0.0146], ["C", "2i", 0.0903, 0.5554, 0.6871], ["C", "2i", 0.0969, 0.7895, 0.7164], ["C", "2i", 0.0851, 0.4028, 0.3452], ["C", "2i", 0.1243, 0.4126, 0.6735], ["C", "2i", 0.2021, 0.6504, 0.398], ["C", "2i", 0.2263, 0.328, 0.0543], ["C", "2i", 0.2315, 0.5058, 0.388], ["C", "2i", 0.2376, 0.583, 0.0611], ["C", "2i", 0.3249, 0.4644, 0.0807], ["C", "2i", 0.3669, 0.7518, 0.453], ["O", "2i", 0.0613, 0.9196, 0.3055], ["O", "2i", 0.1659, 0.1222, 0.5847], ["O", "2i", 0.2221, 0.062, 0.0978], ["O", "2i", 0.3564, 0.8853, 0.4967], ["O", "2i", 0.4385, 0.2436, 0.2416], ["O", "2i", 0.4823, 0.1645, 0.0092], ["O", "2i", 0.4919, 0.0675, 0.7438], ["O", "2i", 0.4797, 0.2959, 0.5352], ["S", "2i", 0.3474, 0.1856, 0.0983]], "relaxed_in": "r²SCAN+rVV10", "starting_structure": "a measured one from the Crystallography Open Database"}, "values": {"band_gap_eV": 1.43, "gap_type": "indirect", "valence_top_at": "zone-boundary point k = (0, 0.5, −0.5)", "conduction_bottom_at": "zone-boundary point k = (0.5, −0.5, 0)", "least_direct_gap_eV": 1.46, "least_direct_gap_at": "zone-boundary point k = (0, 0.5, −0.5)", "band_gap_with_spin_orbit_eV": null}, "ground_state": {"method": "r²SCAN+rVV10", "program": "dft", "energy_above_hull_meV_per_atom": 177, "band_gap_eV": 0.0, "magnetic_order": "ferromagnetic", "kind_of_order_is_decided_in_this_method": false}, "notes_on_the_results": {"notes": ["Both edges belong to the majority spin.", "The structure was relaxed as a metal's, since r²SCAN+rVV10 leaves it no gap.", "The remaining notes are on the crystal's structure and ground state.", "Its Eu has a moment of about 6 μB, which marks it as trivalent, or nearly so. The real trivalent ion has no moment in its ground state, since its orbital moment, which is left out here, cancels its spin. r²SCAN+rVV10 also puts its one empty majority-spin 4f level at or just above the Fermi level, which closes any real gap or makes it far too narrow.", "The magnetic order is undecided, since the lowest states are too close to rank with confidence.", "The ground state's Fermi level lies about 0.2 eV below a gap of about 2.9 eV, with 2 holes between them for every 70 atoms. A functional without exact exchange, or a high symmetry, can spread out a carrier that the real crystal traps. r²SCAN puts europium's filled 4f states too high, which often closes a gap, and then makes its magnetic order unreliable. In that functional the crystal's electrons nearly fill whole bands, so the real one may well be a semiconductor.", "r²SCAN+rVV10 can choose the wrong magnetic order in a metal."]}, "run_times": {"this_property": ["HSE06 single point with band energies (70 atoms, 18 k-points, bands at 8 k-points, spin-polarised): 4.2 min on 32 vCPUs (Intel Xeon)."]}}